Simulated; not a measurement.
{"step": "CNH* → CN* + H*", "face": "NiSi(010)", "about": "Part of a network of reactions for the thermal atomic layer deposition of NiSi on itself. The slab was cut from the crystal at rev-vdW-DF2's lattice (a = 5.156, b = 3.364, c = 5.600 Å), and is 6.7 Å thick, with its lowest 40% of atoms held and Ni and Si outermost. In rev-vdW-DF2 its surface energy is 16% above that of the lowest face that was tried, (111), at chemical potentials midway between those of the film's equilibria with its two neighbouring solids. In rev-vdW-DF2's tests of this slab with Cl, CO and an adatom, a finer k-mesh than the energies' moved an energy of adsorption by up to 0.01 eV (0.9%), a wider cell (where the site was the same) by 0.05 eV (3.9%), and more held layers by 0.03 eV (2.3%), where the percentages are of those energies' mean size. Large adsorbates in the wide cell also shift the top atoms sideways, by up to 0.5 Å, which those tests don't cover. ", "method": "Plane-wave PAW DFT in our DFT code. rev-vdW-DF2 made the structures and vibrations, from starts that learned potentials proposed, and r²SCAN+rVV10, optB88-vdW and RPBE are single points on those structures. optB88-vdW is close kin to rev-vdW-DF2, so their agreement shows little, and RPBE has no dispersion, so it binds large fragments too weakly. A star marks what is adsorbed. Each fragment is alone in its cell on a clean face, where a film that grows is crowded and rough. Energies are electronic, with no zero-point energy unless they say so. The slab is Ni40Si40, with its lowest 32 atoms held, in a cell of 1.16 nm² by 22.5 Å, with a dipole correction. Its k-mesh is 2×2 shifted for structures and 3×3 shifted for energies, which are extrapolated from a Gaussian smearing of 0.2 eV. Each energy had a search for lower electronic states. rev-vdW-DF2's also tested for a magnet, and the other methods have spin only where it found one. Wavenumbers are with the slab held still, so by the reduced mass the stretch of a bond to one of its atoms is too low, by up to about half where that atom is much the lighter. Reactants and products are each at their lowest found, and apart, from runs that aren't among those timed here. Atoms count as bonded within 1.22 times the sum of their covalent radii plus 0.1 Å, and hollows of different stacking aren't told apart.", "search": "The learned potential PET-MAD began 18 scans and 40 guesses with the bonds half made, and refined the lowest, which it also tried at 24 other places. Another learned potential climbed from 32 copies of the lowest tops. DFT tried 3 of the lowest paths, and a lower one may exist. Moves between sites and conformers are taken to be faster than the step. One calculator jumped between all these structures, which is the likely cause of any warning on its trajectory's energy.", "known_errors": ["Against 15 barriers of small molecules on Ru, Rh, Ir and NiAl, derived from measurements (three are those of functionals that match molecular beams, one of them RPBE), the mean absolute error was 0.41 eV (46% of the mean size) in rev-vdW-DF2, 0.50 (55%) in r²SCAN+rVV10, 0.35 (39%) in optB88-vdW and 0.16 (18%) in RPBE. On average rev-vdW-DF2 put the 7 from the gas 0.56 eV (77%) too low, the 5 splittings on the surface 0.29 eV (31%) too low and the 3 recombinations 0.28 eV (22%) too high. In rev-vdW-DF2, 29 differences between them of over 0.2 eV (0.87 on average) were 58% off, and 86% had the right sign. So rev-vdW-DF2 missed our pass mark (0.2 eV and 25%, with differences under 50% off and 85% right in sign). RPBE met it. Trends between faces are barely tested. No measured case had a halogen, a precursor or a large ligand, or was on Mo or a silicide.", "A random 162 steps were searched again on PET-MAD alone, about three times as hard and from another seed. In rev-vdW-DF2 its top was over 0.1 eV lower (about 14% of a typical barrier) in 24, and that much higher in 11. Only 10 of the lower ones were converged saddles that lead to the products, and those were at most 0.5 eV lower.", "As a test of the program alone, VASP made r²SCAN+rVV10 single points on the same structures for 1099 steps of smaller fragments without spin. Its barriers differed from our DFT code's by a mean 0.004 eV (0.6% of their mean size), and by at most 0.03."], "outcome": "The top is a saddle that was converged on DFT's forces, with a negative curvature along its mode. DFT relaxations from its two sides gave the structures before and after it. Those could stop at 0.05 eV/Å, so either may be a shelf and no true minimum.", "top_above_the_reactants_eV": {"rev-vdW-DF2": 0.87, "r²SCAN+rVV10": 0.93, "optB88-vdW": 0.89, "RPBE": 0.95, "range": "0.08 eV, 9% of their mean size (0.06 eV without RPBE)"}, "reaction_energy_eV": {"rev-vdW-DF2": -0.14, "r²SCAN+rVV10": -0.23, "optB88-vdW": -0.19, "RPBE": -0.1, "range": "0.13 eV, 79% of their mean size (0.09 eV without RPBE)", "signs": "agree"}, "rates": {"about": "By transition-state theory, at kT/h over the highest in free energy of the top and the two sides, with no tunnelling, diffusion or count of equivalent paths. Where two fragments meet, a constant is per site, and is to be multiplied by both coverages. The adsorbate's atoms vibrate harmonically on a rigid slab, with imaginary modes and those under 50 cm⁻¹ raised to that, which understates the entropy of what is loosely bound.", "°C": [200, 300, 400], "forward": {"rev-vdW-DF2_zero_point_change_to_the_top_eV": -0.18, "rev-vdW-DF2_prefactor_over_the_top_at_300_°C_per_s": "8.9e+12", "log10_rate_constant_per_s": {"rev-vdW-DF2": [5.5, 6.9, 7.8], "r²SCAN+rVV10": [5.0, 6.4, 7.4], "optB88-vdW": [5.3, 6.7, 7.7], "RPBE": [4.7, 6.2, 7.2], "range": [0.8, 0.7, 0.6], "range_without_RPBE": [0.5, 0.5, 0.4]}}, "backward": {"rev-vdW-DF2_zero_point_change_to_the_top_eV": -0.07, "rev-vdW-DF2_prefactor_over_the_top_at_300_°C_per_s": "4.3e+12", "log10_rate_constant_per_s": {"rev-vdW-DF2": [2.6, 4.4, 5.6], "r²SCAN+rVV10": [1.0, 3.1, 4.5], "optB88-vdW": [1.9, 3.8, 5.1], "RPBE": [2.2, 4.0, 5.3], "range": [1.6, 1.3, 1.1], "range_without_RPBE": [1.6, 1.3, 1.1]}}}, "in_rev-vdW-DF2": {"apart": {"CNH*": "C to 1 Ni and 2 Si; N to 1 Ni", "CN*": "C to 1 Ni; N to 1 Si", "H*": "H to 1 Si"}, "along_the_path": {"before": {"eV_against_the_top_on_the_structures_mesh": -0.85, "parting_N2–H3_Å": 1.02, "bonded": "C to 2 Ni and 1 Si; N to 1 Si"}, "top": {"eV_against_the_top_on_the_structures_mesh": 0.0, "parting_N2–H3_Å": 1.42, "bonded": "C to 1 Ni and 1 Si; N to 1 Si; H to 1 Si"}, "after": {"eV_against_the_top_on_the_structures_mesh": -0.99, "parting_N2–H3_Å": 2.74, "bonded": "C to 1 Ni; N to 1 Si; H to 1 Si"}}, "at_the_top": {"bonds_to_the_slab_Å": {"C1–Ni(s)": [1.88], "C1–Si(s)": [1.92], "N2–Si(s)": [1.83], "H3–Si(s)": [1.75]}, "own_bonds_Å": {"C1–N2": 1.28}, "bader_charge_e": -1.56, "bader_charges_e": {"C1": -0.12, "N2": -1.4, "H3": -0.04}, "work_function_eV": {"clean": 5.01, "with_it": 5.08}, "d_band_centre_of_the_bonded_atoms_when_clean_eV": -1.77, "largest_move_of_a_slab_atom_Å": 0.18, "wavenumbers_cm-1": "1337i 287 305 398 458 510 984 1053 1430", "structure_Å": "C1 0.00 0.00 0.92; N2 0.87 0.84 1.34; H3 0.42 2.18 1.28; Si(s) -0.11 -1.76 0.16; Ni(s) -1.62 0.03 -0.04; Si(s) 2.06 0.97 -0.04; Si(s) -0.13 3.38 0.12"}}, "run_times": ["a search for a fragment's poses with the learned potential PET-MAD (83 atoms): 283 s on 16 vCPUs (Intel Xeon).", "a search for a step's saddles with the learned potential PET-MAD (83 atoms): 1,054 s on 16 vCPUs (Intel Xeon).", "rev-vdW-DF2 search for a saddle and its ends in our DFT code, with the learned potential PET-MAD choosing the steps, 2 runs (83 atoms): 368 to 779 s each on 16 vCPUs (AMD EPYC, Intel Xeon).", "rev-vdW-DF2 relaxation of a slab in our DFT code (80 atoms): 40 s on 16 vCPUs (Intel Xeon).", "rev-vdW-DF2 single point on a slab in our DFT code, with a search for lower electronic states, 3 runs (80 to 83 atoms): 25 to 288 s each on 16 vCPUs (AMD EPYC, Intel Xeon).", "r²SCAN+rVV10 single point on a slab in our DFT code, with a search for lower electronic states, 2 runs (80 to 83 atoms): 243 to 294 s each on 16 vCPUs (Intel Xeon).", "optB88-vdW single point on a slab in our DFT code, with a search for lower electronic states, 2 runs (80 to 83 atoms): 48 to 50 s each on 16 vCPUs (Intel Xeon).", "RPBE single point on a slab in our DFT code, with a search for lower electronic states, 2 runs (80 to 83 atoms): 28 to 50 s each on 16 vCPUs (AMD EPYC, Intel Xeon).", "searches for saddles and their ends with a learned potential, and not DFT (83 atoms): 18 s on one shared H100.", "rev-vdW-DF2 force constants of an adsorbate by finite differences in our DFT code (83 atoms): 672 s on 16 vCPUs (Intel Xeon)."]}